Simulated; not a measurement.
{"formula": "TaWMo2", "space_group": "Imm2", "property": "Bader charges", "method": {"name": "r²SCAN, with Bader's analysis of the density", "program": "our DFT code", "known_error": "In our tests on over 100 crystals, our DFT code's and VASP's mean charges of an element differed by 0.01 e in the median, and by about 0.3 e at most, in perchlorates, where our DFT code's match a calculation with all the electrons."}, "notes": ["Sites are numbered by element in the order of the structure's list, and are given only where an element's atoms differ by 0.05 e or more.", "A Bader charge is not an oxidation state: in a salt it's usually smaller, and in an alloy it also counts how the atoms share the space.", "Our own script averages the atoms' charges, and gives any maximum of the density on a bond between two like atoms of a non-metal or metalloid to those atoms.", "Electrons between the atoms, as in an electride, count as an atom's unless the density has a maximum there.", "The values leave out spin–orbit coupling."], "caution": "The crystal's structure or ground state is in some doubt; see the notes after the results.", "values": {"mean_charges_e": {"Ta": 0.69, "W": -0.34, "Mo": -0.17}, "charges_of_unlike_sites_e": {"Mo1": -0.22, "Mo2": -0.13}, "mean_basin_volumes_Å3": {"Ta": 14.7, "W": 17.8, "Mo": 16.1}}, "structure": {"cell": {"a": 3.186, "b": 4.498, "c": 9.04}, "sites": [["Ta", "2a", 0, 0, 0], ["W", "2b", 0, 0.5, 0.2447], ["Mo", "2a", 0, 0, 0.4986], ["Mo", "2b", 0, 0.5, 0.7526]], "relaxed_in": "r²SCAN", "starting_structure": "a calculated one from the Alexandria database"}, "ground_state": {"method": "r²SCAN", "program": "our DFT code", "energy_above_hull_meV_per_atom": 17, "magnetic_order": "none"}, "notes_on_the_results": {"notes": ["The remaining notes are on the crystal's structure and ground state.", "Another structure of this formula, one from OQMD in space group Fm-3m, lies 14 meV per atom below the crystal."]}, "run_times": {"this_property": ["Our DFT code, r²SCAN single point with Bader charges (4 atoms, 3,456 k-points): 77 s on 4 vCPUs (Intel Xeon)."]}}